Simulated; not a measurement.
{"formula": "CrPa(PO4)2", "space_group": "C2/m", "property": "magnetic ground state among collinear orders", "method": {"name": "r²SCAN+U (U = 1 eV on Cr)", "program": "dft", "known_error": "On oxides and halides with a U in our tests, it told rightly whether a magnet has a net moment or is an antiferromagnet in 158 of 184, missed measured ordered moments by 0.3 μB on average, and gave an order to 10 of 11 that really have none."}, "notes": ["The moments are spins alone, and a site's is that within a sphere whose radius is about 0.4 of its atom's shortest bond.", "The values with spin–orbit coupling rest on a further run, with no atom moved and the spins started along c. All the others leave it out.", "Few compounds of Pa have been made, so a missing competing phase is likelier than usual.", "A partly filled 5f shell has several states in r²SCAN, and a calculation can end in one that is up to 0.1 eV per atom above the lowest, with another gap and another ranking of the magnetic orders.", "The moments on protactinium are the spins alone, without the orbital moment, which opposes the spin and is usually as large or larger. The real moments on protactinium, and their order, may be quite different, or they may vanish.", "r²SCAN puts the filled 5f levels of protactinium too high and the empty ones too low, so the real gap may be much wider than r²SCAN's, as it was by 1.5 to 2 eV in our tests of three dioxides.", "With spin–orbit coupling a gap in r²SCAN+U is usually too narrow, so it needn't be nearer the real one than the gap without.", "With a U, an order of the d orbitals can distort a crystal far more than it really does."], "caution": "Some of these results are doubtful; see the notes after them.", "structure": {"cell": {"a": 10.513, "b": 5.2, "c": 7.255, "beta": 131.6}, "sites": [["Cr", "2a", 0, 0, 0], ["Pa", "2c", 0, 0, 0.5], ["P", "4i", 0.4109, 0, 0.6727], ["O", "4i", 0.2765, 0, 0.6962], ["O", "4i", 0.3409, 0, 0.4112], ["O", "8j", 0.0206, 0.252, 0.8025]], "relaxed_in": "r²SCAN+U (U = 1 eV on Cr)", "starting_structure": "a calculated one from the Alexandria database"}, "values": {"magnetic_order": "ferromagnetic", "kind_of_order_is_decided_in_this_method": false, "net_moment_μB_per_formula_unit": 5.0, "magnetisation_T": 0.39, "site_moments_μB": {"Cr": 3.18, "Pa": 0.82}, "with_spin_orbit": {"sizes_of_spin_moments_μB": {"Cr": 3.17, "Pa": 0.75}, "net_spin_moment_μB_per_formula_unit": 4.92}, "without_it_on_the_same_k_points": {"sizes_of_spin_moments_μB": {"Cr": 3.18, "Pa": 0.82}, "net_spin_moment_μB_per_formula_unit": 5.0}, "list_of_orders": [{"order": "spins opposed in none of the Cr–Pa pairs at 3.63 Å, half at 4.72 Å and all of the Cr–Cr pairs at 5.20 Å", "energy_meV_per_magnetic_atom": -0.1}, {"order": "parallel spins", "energy_meV_per_magnetic_atom": 0}, {"order": "spins opposed in 1/4 of the Cr–Pa pairs at 3.63 Å, half at 4.72 Å and all of the Cr–Cr pairs at 5.20 Å", "energy_meV_per_magnetic_atom": 0.8}, {"order": "spins opposed in all of the Cr–Pa pairs at 3.63 Å, half at 4.72 Å and all of the Cr–Cr pairs at 5.20 Å", "energy_meV_per_magnetic_atom": 3.2}, {"order": "Cr opposed to Pa (spins opposed in all of the Cr–Pa pairs at 3.63 Å, all at 4.72 Å and none of the Cr–Cr pairs at 5.20 Å)", "energy_meV_per_magnetic_atom": 3.6}]}, "ground_state": {"method": "r²SCAN+U", "program": "dft", "energy_above_hull_meV_per_atom": 83}, "notes_on_the_results": {"notes": ["By their coarse meshes of k-points, the list's energies can be several meV off.", "The crystal's relaxation moved far from the starting structure.", "The crystal's relaxation began in space group P-3m1 with 12 atoms in the primitive cell, and didn't keep that symmetry.", "The magnetic order is undecided, since the lowest states are too close to rank with confidence. One of them has opposed spins and no net moment, and the values are for another.", "No state is clearly lower than this one, of those found from 15 collinear starts. The list's distances and energies, per Cr or Pa atom, are from rougher runs with fewer k-points, on the structure relaxed from parallel spins. With the full k-points, and relaxed only where that promised a gain, the best other state lies 0.1 meV per Cr or Pa atom lower. That is so slight that parallel spins are shown by convention. The gap depends on the order: in r²SCAN+U and on the same k-points, another state, with opposed spins and no net moment, has a gap that is 0.09 eV wider. The list leaves out further states, from +1.2 up.", "The electrons with a U may settle in several states, and this is the lowest that a search found in this cell. The orbitals with a U have less symmetry than the starting structure, and the atoms were free to follow. A run that starts from free atoms' orbitals, with high parallel spins, ends instead in a metal. That lies 20 meV per atom above the lowest state that a search of the orbitals finds, with both on a starting guess that a learned potential had relaxed and DFT hadn't."]}}